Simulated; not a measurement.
{"series": "Guests put into the same voids of amorphous Cu₅₀Ta₅₀, in which only the guest changes", "guest": "B", "host": "amorphous Cu₅₀Ta₅₀", "what": "One extra B atom, put in turn into each cell's roomiest void and the roomiest that lies 4.5 Å or more from that, and the lowest way that was found out of the place in which it comes to rest. That can be the site of a host atom, which it has pushed away. These are single hops, often uphill or with neighbours moving too, and not a path across the film.", "method": "Plane-wave PAW DFT in our DFT code, in neutral cells at the host's own lattice, with a Gaussian smearing of 0.1 eV and no vibrational terms. r²SCAN relaxed the atoms to about 0.025 eV/Å, and ran climbing-image elastic bands to 0.06, at the one k-point (¼, ¼, ¼) and without the program's default test that a top has only one unstable direction. Its energies are single points with a search for lower electronic states, on a shifted 2×2×2 mesh, with a smooth cutoff centred on 510 eV, and are extrapolated to no smearing. PBEsol and RPBE have the same structures, scaled to the host's volume in that functional, with no relaxation or search of their own, so a very low barrier can come out negative. They start from r²SCAN's state, or for a foreign guest from V to Ni afresh, with a moment on it.", "search": "The learned potential PET-MAD-S 1.6 let the guest fall, up to six times, to any lower state that it found within 2 Å or behind a barrier under 0.3 eV. It then pulled it in up to 16 directions until it rested in a well 2 Å or more away, and relaxed up to six of those paths. r²SCAN ran up to four of the lowest. From r²SCAN's start, another learned potential then made bands to up to 32 points around the guest, and r²SCAN ran up to three of the lowest. Where r²SCAN met a lower start, both searches proposed again from there, for up to six rounds in all. r²SCAN's lowest band from the last start that moves the guest 1.8 Å or more is given, with any that ends in a well preferred.", "definitions": "The solution energy is the cell's with the guest, less the host's and that of an atom of the guest's element. Where the host relaxed to a lower state once the guest was taken out, that state is the reference (host_settled_by_eV). The barrier is the path's top over its start, and the top over the element is the sum of those two. Any settling of the glass along the path counts in its top and end. An element's reference is its crystal, relaxed in each functional: α-rhombohedral B. A rate is (kT/h) exp(−barrier/kT), with that prefactor assumed, for a guest that is already at the start. It ignores the hop back, and so is no rate of diffusion. Neighbours lie within 0.45 Å of the sum of the two covalent radii. Charges and volumes are Bader's, and are null where the program warned of unstable basins at or beside the guest, and for Be, whose charges proved erratic. Moments are Hirshfeld's, and in a host that is otherwise no magnet a small one on the cell alone may be an artefact. atoms_near lists those within 3.6 Å of the guest, by their x, y and z from it in Å. band is at the one k-point, and gives each image's distance of the guest from its start in Å, and its energy in eV. Of the other bands, an unfinished one was usually stopped as too high, so its top is no saddle, and one to no well ends under 0.05 eV below its top. band's_warnings are the program's own codes. estimated_change_at_a_relaxed_volume_eV comes from the pressures and the bulk modulus, and isn't included in any value.", "lab_check": "This missed its check. In 16 scored cases in glasses of metals alone, the main method's mean barrier was on average 48% from the measured activation energy of diffusion (Hahn et al., 1987; Dörner and Mehrer, 1991; Sharma et al., 1994; Faupel et al., 2003; Rigoni et al., 2024), and too low in all, where our mark was 20%. So these single hops' barriers and rates shouldn't be taken for those of long-range diffusion. Changes between guests in one glass were off by a mean of 0.18 eV, or 65% of their measured size, and 8 of the 8 over 0.3 eV had the right sign. Ag's mean barrier in CuZr was 32% over a doubtful measurement that we had set aside beforehand. No solution energy was checked.", "known_errors": "Sites differ, so in nitrides and carbides a case's mean solution energy has a standard error of about 0.24 eV (34% of its typical size), and its mean barrier one of 0.23 eV (18%). In other hosts those are 0.16 eV (26%) and 0.18 eV (16%). A missed path leaves a barrier too high, and a missed site leaves a solution energy too high and usually its barrier too low. A settling of the glass that no run exposed counts as binding, and leaves a solution energy too low. The later rounds of the search lowered the first round's top by over 0.1 eV in 161 of 791 voids. In 5% of hops the motion across the top is chiefly the host's, so the barrier of the guest's own step may differ. In 15 cases, a search twice as hard from another seed moved 90 solution energies by a mean of 0.24 eV (31% of their mean size): 22 down and 14 up by over 0.1 eV, and at worst by 2.0. It moved 88 barriers by a mean of 0.29 eV (22% of their mean size): 22 down and 24 up by over 0.1 eV, and at worst by 2.5. It moved those 15 cases' mean barriers by a mean of 0.16 eV (12% of their mean size). Going from the one k-point to the mesh moved 1309 barriers of voids and vacancies by a mean of 0.05 eV (5% of their mean size), and a 3×3×3 mesh then moved 16 voids' barriers by a mean of 0.02 eV (1% of their mean size). VASP's r²SCAN, on the same structures, differed from 23 barriers by a mean of 0.005 eV (0.5% of their mean size). The test of a top's order left 13 voids' barriers unchanged, 12 of them in metallic glasses. Three more, in trial cells of nitrides, gave no comparison, as the repeat found a lower start. No larger cell was tried.", "the_host": {"cells": "3 periodic cells with no surface, chosen from four or five for a low energy and no strong Bragg peak, though so small a cell can be partly ordered or demixed. Learned potentials quenched them from the melt (NEP89, under 1 GPa, at about 2 K/ps; PET-MAD-S 1.6 at about 50 K/ps). The learned PET-MAD-S 1.6 annealed each briefly and kept whichever of 550 or more local disturbances, swaps of unlike atoms among them, lowered it, and r²SCAN relaxed it to about zero stress. Such a glass can still settle further, and a deposited film can be more porous, less pure or crystalline.", "atoms_in_a_cell": {"Cu": 50, "Ta": 50}, "in_r²SCAN_without_spin": {"density_g_cm3": 13.54, "one_cell's_rough_bulk_modulus_GPa": 190, "states_at_the_Fermi_level_per_eV_and_atom": 0.66}}, "over_the_voids": {"solution_energy_eV": {"count": 6, "mean": {"r²SCAN": -0.59, "PBEsol": -0.59, "RPBE": -0.44}, "r²SCAN's_range": [-1.18, -0.06], "r²SCAN's_standard_error": 0.18, "methods'_agreement_beyond_0.05_eV": {"on_each_member's_sign": {"agree": 4, "disagree": 1, "too_close_to_tell": 1}, "on_each_pair's_order": {"agree": 14, "disagree": 0, "too_close_to_tell": 1}}}, "barrier_eV": {"count": 6, "mean": {"r²SCAN": 0.91, "PBEsol": 0.91, "RPBE": 0.82}, "r²SCAN's_range": [0.38, 1.48], "r²SCAN's_standard_error": 0.18, "methods'_agreement_beyond_0.05_eV": {"on_each_member's_sign": {"agree": 6, "disagree": 0}, "on_each_pair's_order": {"agree": 14, "disagree": 0, "too_close_to_tell": 1}}}, "top_over_the_element_eV": {"count": 6, "mean": {"r²SCAN": 0.32, "PBEsol": 0.32, "RPBE": 0.37}, "r²SCAN's_range": [-0.19, 0.71], "r²SCAN's_standard_error": 0.12, "methods'_agreement_beyond_0.05_eV": {"on_each_member's_sign": {"agree": 6, "disagree": 0}, "on_each_pair's_order": {"agree": 10, "disagree": 1, "too_close_to_tell": 4}}}}, "voids": [{"cell": 1, "solution_energy_eV": {"r²SCAN": -0.2, "PBEsol": -0.2, "RPBE": 0.0}, "barrier_eV": {"r²SCAN": 0.9, "PBEsol": 0.88, "RPBE": 0.62}, "top_over_the_element_eV": {"r²SCAN": 0.71, "PBEsol": 0.67, "RPBE": 0.62}, "end_over_start_eV": {"r²SCAN": 0.29, "PBEsol": 0.34, "RPBE": 0.09}, "log10_of_the_hop's_rate_per_s": {"100 °C": {"r²SCAN": 0.7, "PBEsol": 1.0, "RPBE": 4.6, "spread": 3.9}, "400 °C": {"r²SCAN": 6.4, "PBEsol": 6.6, "RPBE": 8.5, "spread": 2.1}}, "in_r²SCAN": {"start's_distance_from_the_void_Å": 1.4, "at_the_start": {"neighbours": {"Cu": {"count": 5, "shortest_Å": 2.0, "mean_Å": 2.07}, "Ta": {"count": 3, "shortest_Å": 2.35, "mean_Å": 2.58}}, "charge_e": -0.62, "volume_Å³": 9.1, "moment_μB": 0.0, "atoms_near": "Cu 1.92 -0.15 0.55; Cu -1.59 1.08 0.65; Cu -1.49 -0.68 -1.20; Cu -0.09 -0.45 2.07; Cu -0.26 1.94 -1.01; Ta 1.19 -0.30 -2.00; Ta 0.11 -2.60 -0.36; Ta 0.68 2.16 1.62; Cu 2.15 2.12 -0.82; Ta -2.83 -0.97 1.22; Cu -0.84 0.91 -3.06; Cu 2.70 -2.10 -0.72; Cu -1.10 -2.73 1.92"}, "host_atoms_displaced_over_1_Å_at_the_start": {}, "rise_in_the_cell's_pressure_on_insertion_GPa": 0.58, "estimated_change_at_a_relaxed_volume_eV": {"solution_energy": -0.01, "barrier": -0.02}, "at_the_top": {"neighbours": {"Cu": {"count": 5, "shortest_Å": 1.94, "mean_Å": 2.15}, "Ta": {"count": 2, "shortest_Å": 2.21, "mean_Å": 2.23}}, "charge_e": -0.72, "volume_Å³": 9.2, "moment_μB": 0.0, "atoms_near": "Cu 0.11 0.75 -1.78; Cu 0.26 -1.33 1.50; Cu -0.15 2.18 0.15; Ta -1.82 0.53 1.14; Ta 1.55 -1.37 -0.88; Cu 1.25 0.90 1.70; Cu -1.31 -1.89 -0.15; Cu -2.32 0.00 -1.51; Cu 2.87 1.24 -0.11; Ta -0.89 -2.03 -2.74"}, "moving_most_across_the_top": "the guest", "at_the_end": {"neighbours": {"Cu": {"count": 4, "shortest_Å": 1.97, "mean_Å": 2.11}, "Ta": {"count": 3, "shortest_Å": 2.24, "mean_Å": 2.28}}, "charge_e": -0.94, "volume_Å³": 9.5, "moment_μB": 0.0}, "jump_Å": 2.96, "neighbours_left_behind": 6, "other_atoms_that_moved_over_1_Å": [], "band": [[0.0, 0.0], [0.4, 0.12], [1.0, 0.1], [1.3, 0.13], [1.6, 0.66], [2.0, 0.85], [2.4, 0.68], [2.8, 0.38], [3.0, 0.26]], "other_bands'_tops_eV": ["0.85", "0.95", "0.95", "0.95", "1.35 (unfinished)"], "moved_with_spin": false, "rise_in_the_cell's_pressure_from_start_to_top_GPa": 0.44}}, {"cell": 1, "solution_energy_eV": {"r²SCAN": -1.0, "PBEsol": -0.96, "RPBE": -0.94}, "barrier_eV": {"r²SCAN": 1.32, "PBEsol": 1.31, "RPBE": 1.21}, "top_over_the_element_eV": {"r²SCAN": 0.32, "PBEsol": 0.35, "RPBE": 0.27}, "end_over_start_eV": {"r²SCAN": 1.24, "PBEsol": 1.26, "RPBE": 1.1}, "log10_of_the_hop's_rate_per_s": {"100 °C": {"r²SCAN": -4.9, "PBEsol": -4.8, "RPBE": -3.4, "spread": 1.5}, "400 °C": {"r²SCAN": 3.3, "PBEsol": 3.3, "RPBE": 4.1, "spread": 0.8}}, "in_r²SCAN": {"start's_distance_from_the_void_Å": 0.6, "at_the_start": {"neighbours": {"Cu": {"count": 2, "shortest_Å": 2.12, "mean_Å": 2.28}, "Ta": {"count": 6, "shortest_Å": 2.21, "mean_Å": 2.46}}, "charge_e": -1.32, "volume_Å³": 11.3, "moment_μB": 0.0, "atoms_near": "Cu 1.39 -0.29 1.58; Ta -2.20 -0.21 0.04; Ta 2.06 -0.11 -0.95; Ta 0.11 -2.31 -0.15; Ta -0.39 1.95 1.25; Cu -0.96 1.60 -1.56; Ta -0.19 -0.76 -2.58; Ta -1.09 -0.75 2.59; Cu 1.12 2.69 -0.97; Ta 2.54 2.08 1.45"}, "host_atoms_displaced_over_1_Å_at_the_start": {}, "rise_in_the_cell's_pressure_on_insertion_GPa": 0.7, "estimated_change_at_a_relaxed_volume_eV": {"solution_energy": -0.01, "barrier": -0.02}, "at_the_top": {"neighbours": {"Cu": {"count": 1, "shortest_Å": 2.06, "mean_Å": 2.06}, "Ta": {"count": 6, "shortest_Å": 2.16, "mean_Å": 2.42}}, "charge_e": -1.29, "volume_Å³": 11.3, "moment_μB": 0.0, "atoms_near": "Cu 0.29 1.95 0.57; Ta 1.65 -0.71 -1.20; Ta -2.11 0.64 -0.40; Ta -0.97 -2.04 0.43; Ta -0.81 0.16 2.21; Ta 0.13 1.50 -2.16; Ta -0.87 -1.43 -2.26; Ta 1.47 -2.04 1.85; Cu 2.60 1.80 -0.98; Ta 3.18 0.14 1.16"}, "moving_most_across_the_top": "the guest", "at_the_end": {"neighbours": {"Cu": {"count": 1, "shortest_Å": 2.11, "mean_Å": 2.11}, "Ta": {"count": 6, "shortest_Å": 2.08, "mean_Å": 2.31}}, "charge_e": -1.51, "volume_Å³": 11.0, "moment_μB": 0.0}, "jump_Å": 2.95, "neighbours_left_behind": 5, "other_atoms_that_moved_over_1_Å": [], "band": [[0.0, 0.0], [0.5, 0.34], [1.0, 0.77], [1.6, 0.64], [1.9, 0.82], [2.5], [2.7, 1.15], [3.0, 1.08]], "other_bands'_tops_eV": ["1.17", "1.67 (unfinished)", "1.71 (unfinished)", "1.77 (unfinished)", "1.84 (unfinished)"], "moved_with_spin": false, "rise_in_the_cell's_pressure_from_start_to_top_GPa": 0.46}}, {"cell": 2, "solution_energy_eV": {"r²SCAN": -0.06, "PBEsol": -0.1, "RPBE": 0.17}, "barrier_eV": {"r²SCAN": 0.51, "PBEsol": 0.48, "RPBE": 0.45}, "top_over_the_element_eV": {"r²SCAN": 0.45, "PBEsol": 0.38, "RPBE": 0.62}, "end_over_start_eV": {"r²SCAN": 0.24, "PBEsol": 0.27, "RPBE": 0.15}, "log10_of_the_hop's_rate_per_s": {"100 °C": {"r²SCAN": 6.0, "PBEsol": 6.4, "RPBE": 6.8, "spread": 0.8}, "400 °C": {"r²SCAN": 9.3, "PBEsol": 9.5, "RPBE": 9.8, "spread": 0.5}}, "in_r²SCAN": {"start's_distance_from_the_void_Å": 0.7, "at_the_start": {"neighbours": {"Cu": {"count": 7, "shortest_Å": 2.0, "mean_Å": 2.16}, "Ta": {"count": 1, "shortest_Å": 2.45, "mean_Å": 2.45}}, "charge_e": -0.51, "volume_Å³": 8.9, "moment_μB": 0.0, "atoms_near": "Cu 0.51 1.03 -1.64; Cu 0.29 0.93 1.80; Cu -1.42 -1.13 1.03; Cu 2.16 0.24 0.12; Cu 0.85 -1.75 0.98; Cu -1.60 -0.60 -1.37; Cu 1.43 -1.27 -1.53; Ta -1.79 1.68 -0.11; Ta 1.22 2.85 0.27; Cu -0.45 -2.64 -1.99; Cu -2.30 0.84 2.48; Cu 0.30 -0.86 3.38; Cu 2.55 -0.78 2.36; Cu -0.40 -0.62 -3.51"}, "host_atoms_displaced_over_1_Å_at_the_start": {}, "rise_in_the_cell's_pressure_on_insertion_GPa": 0.44, "estimated_change_at_a_relaxed_volume_eV": {"solution_energy": -0.01, "barrier": 0.0}, "at_the_top": {"neighbours": {"Cu": {"count": 7, "shortest_Å": 2.01, "mean_Å": 2.18}, "Ta": {"count": 1, "shortest_Å": 2.74, "mean_Å": 2.74}}, "charge_e": -0.33, "volume_Å³": 8.8, "moment_μB": 0.0, "atoms_near": "Cu 0.89 -0.36 1.77; Cu -0.35 -1.16 -1.64; Cu -1.42 0.32 1.43; Cu 1.68 0.14 -1.22; Cu -1.65 0.87 -0.99; Cu 1.58 -1.86 -0.04; Cu 0.46 2.32 -0.95; Cu 2.16 1.56 0.63; Ta -0.79 -2.45 0.94; Cu 0.22 2.23 2.04; Cu -0.35 0.87 -3.06; Ta -3.14 -1.16 -0.65"}, "moving_most_across_the_top": "the guest", "at_the_end": {"neighbours": {"Cu": {"count": 6, "shortest_Å": 1.99, "mean_Å": 2.16}, "Ta": {"count": 2, "shortest_Å": 2.24, "mean_Å": 2.37}}, "charge_e": -0.66, "volume_Å³": 9.1, "moment_μB": 0.0}, "jump_Å": 2.21, "neighbours_left_behind": 4, "other_atoms_that_moved_over_1_Å": [], "band": [[0.0, 0.0], [0.2, 0.04], [0.7, 0.18], [1.1, 0.37], [1.5, 0.5], [1.9, 0.4], [2.2, 0.24]], "other_bands'_tops_eV": ["0.50", "0.78 (unfinished)", "0.86 (unfinished)", "0.92 (unfinished)", "1.19 (unfinished)"], "moved_with_spin": false, "rise_in_the_cell's_pressure_from_start_to_top_GPa": 0.1}}, {"cell": 2, "solution_energy_eV": {"r²SCAN": -0.55, "PBEsol": -0.56, "RPBE": -0.41}, "barrier_eV": {"r²SCAN": 0.9, "PBEsol": 0.97, "RPBE": 0.89}, "top_over_the_element_eV": {"r²SCAN": 0.35, "PBEsol": 0.4, "RPBE": 0.48}, "end_over_start_eV": {"r²SCAN": -0.53, "PBEsol": -0.53, "RPBE": -0.51}, "log10_of_the_hop's_rate_per_s": {"100 °C": {"r²SCAN": 0.8, "PBEsol": -0.2, "RPBE": 0.9, "spread": 1.1}, "400 °C": {"r²SCAN": 6.4, "PBEsol": 5.9, "RPBE": 6.5, "spread": 0.6}}, "in_r²SCAN": {"start's_distance_from_the_void_Å": 0.4, "at_the_start": {"neighbours": {"Cu": {"count": 4, "shortest_Å": 2.04, "mean_Å": 2.16}, "Ta": {"count": 4, "shortest_Å": 2.3, "mean_Å": 2.39}}, "charge_e": -1.01, "volume_Å³": 10.0, "moment_μB": 0.0, "atoms_near": "Cu -0.53 -0.22 1.96; Cu -0.09 1.96 0.80; Cu -0.67 -0.19 -2.02; Ta 1.26 -1.64 -0.98; Cu -1.37 -1.92 -0.05; Ta -2.29 0.61 0.00; Ta 1.66 1.38 -1.09; Ta 2.11 0.00 1.28; Cu -0.93 2.36 -1.77"}, "host_atoms_displaced_over_1_Å_at_the_start": {}, "rise_in_the_cell's_pressure_on_insertion_GPa": 0.6, "estimated_change_at_a_relaxed_volume_eV": {"solution_energy": -0.01, "barrier": -0.01}, "at_the_top": {"neighbours": {"Cu": {"count": 2, "shortest_Å": 1.93, "mean_Å": 1.95}, "Ta": {"count": 6, "shortest_Å": 2.34, "mean_Å": 2.6}}, "charge_e": -0.94, "volume_Å³": 10.7, "moment_μB": 0.0, "atoms_near": "Cu -0.07 1.86 -0.53; Cu -0.09 -1.86 0.62; Ta -1.94 -0.16 -1.29; Ta 2.38 -0.39 0.18; Ta 0.94 1.15 1.95; Ta 0.92 -1.72 -1.80; Ta -2.06 1.40 1.26; Ta 1.70 0.95 -2.24; Cu 1.31 -1.65 2.38; Ta -2.50 -1.80 1.32; Cu -1.54 -2.83 -1.28; Cu -0.56 -0.58 -3.45; Ta 2.48 2.57 0.05"}, "moving_most_across_the_top": "the guest", "at_the_end": {"neighbours": {"Cu": {"count": 3, "shortest_Å": 2.07, "mean_Å": 2.2}, "Ta": {"count": 5, "shortest_Å": 2.31, "mean_Å": 2.43}}, "charge_e": -1.19, "volume_Å³": 10.7, "moment_μB": 0.0}, "jump_Å": 2.45, "neighbours_left_behind": 5, "other_atoms_that_moved_over_1_Å": ["Cu 1.4"], "band": [[0.0, 0.0], [0.2, 0.09], [0.3, 0.24], [0.7, 0.49], [1.0, 0.64], [1.3, 0.84], [1.7, 0.53], [2.2, -0.27], [2.4, -0.5], [2.4, -0.5], [2.5, -0.5]], "other_bands'_tops_eV": ["0.84", "0.85", "0.85", "0.85", "1.51 (unfinished)"], "moved_with_spin": false, "rise_in_the_cell's_pressure_from_start_to_top_GPa": 0.32}}, {"cell": 3, "solution_energy_eV": {"r²SCAN": -0.56, "PBEsol": -0.55, "RPBE": -0.42}, "barrier_eV": {"r²SCAN": 0.38, "PBEsol": 0.42, "RPBE": 0.25}, "top_over_the_element_eV": {"r²SCAN": -0.19, "PBEsol": -0.14, "RPBE": -0.16}, "end_over_start_eV": {"r²SCAN": 0.0, "PBEsol": 0.05, "RPBE": 0.15}, "log10_of_the_hop's_rate_per_s": {"100 °C": {"r²SCAN": 7.8, "PBEsol": 7.2, "RPBE": 9.5, "spread": 2.3}, "400 °C": {"r²SCAN": 10.3, "PBEsol": 10.0, "RPBE": 11.3, "spread": 1.3}}, "in_r²SCAN": {"start's_distance_from_the_void_Å": 2.2, "at_the_start": {"neighbours": {"Cu": {"count": 4, "shortest_Å": 2.03, "mean_Å": 2.16}, "Ta": {"count": 4, "shortest_Å": 2.33, "mean_Å": 2.44}}, "charge_e": -0.97, "volume_Å³": 10.2, "moment_μB": 0.0, "atoms_near": "Cu -1.90 -0.70 -0.04; Cu 1.56 0.12 1.34; Cu 1.28 -1.64 -0.40; Ta 1.77 1.11 -1.02; Ta -1.10 1.40 1.60; Cu -0.11 -0.82 -2.27; Ta -1.03 1.56 -1.64; Ta -0.47 -1.45 2.02; Cu -0.25 -3.46 0.04; Cu -1.65 -2.59 -1.84"}, "host_atoms_displaced_over_1_Å_at_the_start": {}, "rise_in_the_cell's_pressure_on_insertion_GPa": 0.66, "estimated_change_at_a_relaxed_volume_eV": {"solution_energy": -0.01, "barrier": -0.01}, "at_the_top": {"neighbours": {"Cu": {"count": 2, "shortest_Å": 2.09, "mean_Å": 2.13}, "Ta": {"count": 5, "shortest_Å": 2.21, "mean_Å": 2.32}}, "charge_e": -1.27, "volume_Å³": 10.7, "moment_μB": 0.0, "atoms_near": "Cu 0.42 -1.95 0.60; Cu -1.61 1.28 -0.73; Ta 0.42 -1.19 -1.81; Ta 0.28 0.25 2.18; Ta 0.86 1.99 -0.70; Ta -2.07 -0.60 0.99; Ta 2.53 0.03 -0.01; Ta -0.93 2.77 1.53; Cu -0.09 1.30 -3.05; Ta -2.09 -0.36 -2.63; Cu -2.14 -2.62 -1.01"}, "moving_most_across_the_top": "Cu, 4.1 Å from the guest", "at_the_end": {"neighbours": {"Cu": {"count": 2, "shortest_Å": 2.28, "mean_Å": 2.4}, "Ta": {"count": 7, "shortest_Å": 2.2, "mean_Å": 2.44}}, "charge_e": -1.43, "volume_Å³": 11.1, "moment_μB": 0.0}, "jump_Å": 3.15, "neighbours_left_behind": 5, "other_atoms_that_moved_over_1_Å": ["Cu 1.7", "Cu 1.5", "Ta 1.5"], "band": [[0.0, 0.0], [0.1, 0.01], [0.6, 0.25], [1.5, 0.33], [1.9, 0.09], [1.9, 0.06], [2.1, 0.31], [2.3, 0.42], [2.5, 0.33], [2.9, 0.15], [3.1, -0.05]], "other_bands'_tops_eV": ["0.99 (to no well)", "0.76 (unfinished)", "0.89 (unfinished)", "0.93 (unfinished)", "1.11 (unfinished)"], "moved_with_spin": false, "rise_in_the_cell's_pressure_from_start_to_top_GPa": 0.28}}, {"cell": 3, "solution_energy_eV": {"r²SCAN": -1.18, "PBEsol": -1.16, "RPBE": -1.06}, "barrier_eV": {"r²SCAN": 1.48, "PBEsol": 1.42, "RPBE": 1.48}, "top_over_the_element_eV": {"r²SCAN": 0.3, "PBEsol": 0.26, "RPBE": 0.42}, "end_over_start_eV": {"r²SCAN": 0.64, "PBEsol": 0.63, "RPBE": 0.66}, "log10_of_the_hop's_rate_per_s": {"100 °C": {"r²SCAN": -7.1, "PBEsol": -6.3, "RPBE": -7.1, "spread": 0.8}, "400 °C": {"r²SCAN": 2.1, "PBEsol": 2.5, "RPBE": 2.1, "spread": 0.4}}, "in_r²SCAN": {"start's_distance_from_the_void_Å": 0.6, "at_the_start": {"neighbours": {"Cu": {"count": 2, "shortest_Å": 2.02, "mean_Å": 2.15}, "Ta": {"count": 6, "shortest_Å": 2.28, "mean_Å": 2.42}}, "charge_e": -1.34, "volume_Å³": 11.0, "moment_μB": 0.0, "atoms_near": "Cu 1.74 0.25 -1.00; Ta -1.07 -0.15 2.00; Cu -2.21 -0.32 -0.48; Ta -0.18 -2.34 0.15; Ta -0.89 2.14 -0.38; Ta 1.82 -0.87 1.44; Ta 1.14 1.87 1.23; Ta -0.65 0.26 -2.46; Cu 0.97 -1.91 -2.49; Cu -3.14 1.48 0.91"}, "host_atoms_displaced_over_1_Å_at_the_start": {}, "rise_in_the_cell's_pressure_on_insertion_GPa": 0.6, "estimated_change_at_a_relaxed_volume_eV": {"solution_energy": -0.01, "barrier": 0.0}, "at_the_top": {"neighbours": {"Cu": {"count": 1, "shortest_Å": 2.15, "mean_Å": 2.15}, "Ta": {"count": 6, "shortest_Å": 2.2, "mean_Å": 2.38}}, "charge_e": -1.36, "volume_Å³": 11.2, "moment_μB": 0.0, "atoms_near": "Cu 1.06 -0.28 -1.85; Ta -1.64 -0.84 1.21; Ta 1.69 -1.29 0.56; Ta -1.20 1.46 -1.25; Ta 1.22 1.91 -0.14; Ta -0.59 -2.34 -0.89; Ta 0.79 0.44 2.58; Ta -1.68 2.13 1.61; Cu -2.77 -0.80 -1.44; Cu 3.55 0.32 -0.23"}, "moving_most_across_the_top": "the guest", "at_the_end": {"neighbours": {"Ta": {"count": 7, "shortest_Å": 2.23, "mean_Å": 2.35}}, "charge_e": -1.65, "volume_Å³": 11.9, "moment_μB": 0.0}, "jump_Å": 2.42, "neighbours_left_behind": 4, "other_atoms_that_moved_over_1_Å": ["Ta 1.2"], "band": [[0.0, 0.0], [0.0, 0.11], [0.1, 0.41], [0.6, 1.07], [1.1, 1.34], [1.6, 1.14], [2.2, 0.69], [2.4, 0.6]], "other_bands'_tops_eV": ["1.34", "1.34", "1.40", "1.51", "1.57 (unfinished)"], "moved_with_spin": false, "rise_in_the_cell's_pressure_from_start_to_top_GPa": 0.02}}], "run_times": ["a search for paths on the learned potential PET-MAD-S 1.6 (101 atoms): 1,858 s on 16 vCPUs (AMD EPYC).", "r²SCAN relaxations and elastic bands in our DFT code, for a guest in a void, 12 runs (101 atoms): 50 to 125 s each on one H100.", "searches for saddles and their ends with a learned potential, and not DFT, 6 runs (101 atoms): 97 to 250 s each on one shared H100.", "searches for lower electronic states, and single points in r²SCAN, PBEsol and RPBE, in our DFT code, 7 runs (100 to 101 atoms): 58 to 161 s each on one H100.", "r²SCAN relaxation of an element's crystal in our DFT code (12 atoms): 8 s on 8 vCPUs (AMD EPYC).", "PBEsol relaxation of an element's crystal in our DFT code (12 atoms): 7 s on 8 vCPUs (AMD EPYC).", "RPBE relaxation of an element's crystal in our DFT code (12 atoms): 7 s on 8 vCPUs (AMD EPYC).", "searches for lower electronic states, and single points in r²SCAN, PBEsol and RPBE, in our DFT code, 2 runs (100 atoms): 49 to 52 s each on one H200."]}